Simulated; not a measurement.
{"formula": "TiRhAs", "space_group": "P-62m", "property": "electric field gradients and quadrupole couplings", "method": {"name": "r²SCAN", "program": "dft", "known_error": "In our tests on 74 crystals, 83 quadrupole couplings of various elements lay typically 10% from the measured ones, and within 25% four times in five, though small ones can be far off."}, "notes": ["The gradients are for atoms at rest. Vzz is the tensor's principal value of largest size. A coupling is the size of eQVzz/h, for the isotope's tabulated quadrupole moment Q (Stone, IAEA, INDC(NDS)-0833, 2021). A site's number counts its element's sites in the structure's order."], "caution": "Some of these results are doubtful; see the notes after them.", "structure": {"cell": {"a": 6.467, "c": 3.73}, "sites": [["Ti", "3f", 0.4106, 0, 0], ["Rh", "3g", 0.7401, 0, 0.5], ["As", "1a", 0, 0, 0], ["As", "2d", "1/3", "2/3", 0.5]], "relaxed_in": "r²SCAN", "starting_structure": "a calculated one from the Open Quantum Materials Database"}, "values": {"sites": {"Ti": {"Vzz_1e21_V_per_m2": -1.89, "asymmetry": 0.7, "isotope": "49Ti", "quadrupole_coupling_size_MHz": 11.3, "highest_NQR_line_MHz": 2.29}, "Rh": {"Vzz_1e21_V_per_m2": -4.53, "asymmetry": 0.54}, "As1": {"Vzz_1e21_V_per_m2": -0.23, "asymmetry": 0.0, "Vzz_axis": "along c", "isotope": "75As", "quadrupole_coupling_size_MHz": 1.7, "highest_NQR_line_MHz": 0.851}, "As2": {"Vzz_1e21_V_per_m2": -2.26, "asymmetry": 0.0, "Vzz_axis": "along c", "isotope": "75As", "quadrupole_coupling_size_MHz": 17.0, "highest_NQR_line_MHz": 8.49}}}, "ground_state": {"method": "r²SCAN", "program": "dft", "energy_above_hull_meV_per_atom": 99, "magnetic_order": "none"}, "notes_on_the_results": {"notes": ["By Löwdin's projections, As1's p orbital along the axis of Vzz holds 1.25 electrons, and the two across it 1.26 each on average; As2's p orbital along the axis of Vzz holds 1.32 electrons, and the two across it 1.26 each on average. These counts move charge from anions to cations, so they compare only between sites with like neighbours, and to about 0.03 electron. In our tests an imbalance of under 0.2 electron followed the gradient poorly.", "At Ti and Rh, a coarser mesh of k-points may change the gradient by up to a quarter, or by 0.04 × 10²¹ V/m² where it is small.", "The remaining notes are on the crystal's structure and ground state.", "The crystal lies 99 meV per atom above another structure of this formula, one from OQMD in space group F-43m.", "Another structure of this formula, a measured one (COD 1008991) in space group Pnma, lies 46 meV per atom below the crystal."]}, "run_times": {"this_property": ["r²SCAN single point with electric field gradients (9 atoms, 3,718 k-points): 68 s on 16 vCPUs (Intel Xeon).", "r²SCAN single point with electric field gradients (9 atoms, 1,700 k-points): 55 s on 4 vCPUs (Intel Xeon).", "r²SCAN single point (9 atoms, 832 k-points): 48 s on 4 vCPUs (Intel Xeon).", "Together these used 25 vCPU-minutes."]}}